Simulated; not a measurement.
{"formula": "RuAsSe", "space_group": "P2_1", "property": "point defect", "of": {"defect": "Ru vacancy", "site": ["Ru", "2a", 0.2247, 0.4985, 0.9591]}, "method": {"name": "r²SCAN supercell at one k-point, searched from several starting structures in PBEsol, corrected for its size, and set against HSE06's band edges", "program": "VASP 6.6.1, with our DFT code for the band edges and the permittivity, and pydefect 0.10.1 for the correction"}, "notes": ["Two or more of the vacancy's holes can bond the anions around it in many ways, and the search began from few of those. In our tests on cations' vacancies a wider one lowered some states by over 1 eV, and changed the stable charges of 25 of 38, mostly by adding a positive one low in the gap. So at the charges that hold that many holes the energy may be too high, and a stable charge or a level may be missing or wrong."], "caution": "Some of these results are doubtful; see the notes after them.", "structure": {"cell": {"a": 6.12, "b": 6.09, "c": 6.201, "beta": 112.98}, "sites": [["Ru", "2a", 0.2243, 0, 0.4571], ["Ru", "2a", 0.2247, 0.4985, 0.9591], ["As", "2a", 0.1553, 0.1397, 0.0737], ["As", "2a", 0.3501, 0.6332, 0.3758], ["Se", "2a", 0.1603, 0.3748, 0.5672], ["Se", "2a", 0.3461, 0.8808, 0.8799]], "relaxed_in": "r²SCAN", "starting_structure": "a calculated one from the Open Quantum Materials Database"}, "values": {"host_band_gap_eV": 1.69, "stable_charges": [0, -1, -2], "further_charges_may_be_stable": true, "transition_levels": [{"charges": "0/-1", "above_valence_band_eV": 0.83, "below_conduction_band_eV": 0.86}, {"charges": "-1/-2", "above_valence_band_eV": 0.95, "below_conduction_band_eV": 0.74}], "formation_energy_with_fermi_level_at_valence_band_top_eV": {"+2": 1.99, "0": 1.9, "-1": 2.72, "-2": 3.68}, "formation_energy_with_fermi_level_in_mid_gap_eV": 1.88, "growth_for_these_energies": {"favours_the_defect": "most", "chemical_potentials_from_elements_at_0_K_eV": {"Ru": -1.29}, "in_equilibrium_with": ["solid RuAs₂ from the Materials Project", "solid As₂Se₃ from the Materials Project"]}, "opposite_growth": {"chemical_potentials_from_elements_at_0_K_eV": {"Ru": 0.0}, "in_equilibrium_with": ["elemental Ru"], "adds_to_formation_energy_eV": 1.29}, "unpaired_electrons": {"0": 0, "-1": 1, "-2": 0}, "capture_of_a_carrier": {"charge_before": 0, "captures": "electron", "zero_phonon_line_eV": 0.86, "relaxation_energy_eV": 0.11, "mean_phonon_energy_meV": 22, "huang_rhys_factor": 4.8, "classical_barrier_to_nonradiative_capture_eV": 1.35, "emission_peak_if_radiative_eV": 0.76, "emission_width_at_300_K_eV": 0.18}}, "ground_state": {"method": "r²SCAN", "program": "our DFT code", "energy_above_hull_meV_per_atom": 33, "magnetic_order": "none"}, "notes_on_the_results": {"notes": ["Charges from +2 to −2 were calculated, in a supercell of 72 atoms whose images lie 11.5 Å apart. There, at one mean-value k-point, away from Γ, VASP relaxed 16 defect structures with PBEsol, and then, with r²SCAN, the best at each charge that the defect held. A relaxation stops, often at its first step in the second functional, once it is predicted to gain under 4 meV more in the first or 8 meV in the second, and that gain is counted. One that runs out of steps may have up to 50 meV left. The size correction (after Kumagai and Oba) uses a static permittivity of 23 to 26 by axis. Of two sites it is on the one that is lowest at a charge of 0, by 0.08 eV in PBEsol. Its other charges were started only there, and on another site its levels may differ.", "Aligned by the mean electrostatic potential, HSE06's valence-band top lies 0.40 eV below r²SCAN's, and its conduction-band bottom 0.24 eV above r²SCAN's, whose gap is 1.04 eV with the supercell's settings. Unless it is said below, a deep level stays put while those edges move, so its depth changes by that edge's shift.", "No positive state was found to be stable in the gap (though the crossing (+2/0) lies only 0.04 eV inside the valence band).", "At a charge of 0, its 3 nearest As (at first 2.39 to 2.53 Å away) move by up to 0.2 Å outwards and 0.1 Å inwards, and its 3 nearest Se (at first 2.42 to 2.55 Å away) move by under 0.05 Å on average. At a charge of −1, with one unpaired electron and 46% of the atoms' spin on one As, three Ru and one Se, its 3 nearest As (at first 2.39 to 2.53 Å away) move by under 0.05 Å on average, and its 3 nearest Se (at first 2.42 to 2.55 Å away) move about 0.05 Å inwards. At a charge of −2, its 3 nearest As (at first 2.39 to 2.53 Å away) move about 0.05 Å inwards, and its 3 nearest Se (at first 2.42 to 2.55 Å away) move about 0.05 Å inwards.", "At a charge of 0 the defect can capture an electron from the conduction-band bottom, which frees 0.86 eV. The atoms then move, by 1.7 amu^½ Å in mass-weighted distance, and give 0.11 eV to phonons, so the emission peaks at 0.76 eV. Of that relaxation, 0.02 eV is the correction for the cell's size, mostly for the ions' polarisation beyond it. The motion and its forces are only those within the cell. By the forces that set off that motion, the phonons' mean energy is 22 meV, and so the Huang–Rhys factor is 4.8. That makes the band 0.11 eV wide at half its height in the cold, and 0.18 eV at 300 K. The two states' parabolas cross 1.3 eV up, which is the classical barrier to capture without light. Any error in HSE06's gap passes into these energies. Stiff modes rule the phonons' mean energy, so the Huang–Rhys factor is a lower bound. In our tests in GaN, this method's emission peaks were 0.15 to 0.9 eV too low.", "These further numbers aren't settled. A state at a charge of +1 isn't counted, since a carrier is too loosely held for this method to be trusted on its energy. If it is counted, then by r²SCAN's own states, at +2, +1, 0, −1 and −2, (+1/0) lies 0.05 eV above the valence-band top. A carrier in a wide orbital is counted from its band edge there, and moves with it from r²SCAN to HSE06. The energy of so spread a hole depends on the cell. At its one k-point, the perfect crystal's highest filled level lies 0.18 eV below the valence-band top.", "At a charge of +2, where it isn't stable, the last carriers may be the band's own, which only so small a cell holds near the defect. The charge −1 is stable by only 0.06 eV, which is within this method's error, so it may not be stable at all.", "The remaining notes are on the crystal's structure and ground state.", "The crystal lies 33 meV per atom above another structure of this formula, one from our own calculations in space group P2_1/c.", "At its size, the gap in r²SCAN is typically 20 to 40% too narrow, by our tests, and can be under half the real one."], "on_the_method": {"known_error": "This sort of defect wasn't checked systematically, but donors' levels deeper than 0.1 eV were 0.4 eV from measured ones on average, and anion vacancies' 0.6 eV; formation energies were 0.5 eV off for Schottky and Frenkel pairs, nearly all in halides, and a like calculation of neutral oxygen vacancies was 0.8 eV off."}}, "run_times": {"this_property": ["Our DFT code, r²SCAN single point (12 atoms, 48 k-points): 19 s on 4 vCPUs (Intel Xeon).", "Our DFT code, HSE06 single point with band energies (12 atoms, 72 k-points, bands at 6 k-points): 4.7 min on 16 vCPUs (Intel Xeon).", "Our DFT code, r²SCAN single point with band energies (12 atoms, 96 k-points, bands at 4 k-points): 29 s on 4 vCPUs (Intel Xeon).", "Our DFT code, r²SCAN DFPT Γ-point phonons, permittivity and Born charges with their ground state (12 atoms, 5×5×5 k-mesh, further k-points of its own for the field's response): 3.1 min on 16 vCPUs (Intel Xeon).", "pydefect, finite-size charge corrections, 17 runs: 2 to 4 s each on 4 vCPUs, summing to 43 s.", "Its runs, timed or not, include those on the perfect crystal, and any on an element, but not those behind its hull of competing phases."]}}